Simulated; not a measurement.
{"formula": "Ca2ZnAl", "space_group": "Amm2", "property": "optical response and colour of a metal", "method": {"name": "r²SCAN", "program": "dft", "known_error": "In our tests on 21 metals, its reflectance near 633 nm missed the measured one by 4 percentage points in the median, but by 19 to 28 in copper, TiN and AuAl₂, and in an earlier test by 38 in VN."}, "notes": ["The spectrum is that of independent particles, without local fields or spin–orbit coupling. The free electrons' damping isn't calculated, but taken as 0.1 eV. The transitions between bands are smeared by 0.1 eV, and their lifetimes, which would smooth peaks and dips, are left out.", "A reflectance is a flat surface's at normal incidence, and the colour is that of its mirror reflection in daylight. They and ε are means over polarisations. The film is free-standing and has that mean ε, and the sunlight is AM1.5G. The sphere is far smaller than the wavelength, and a value for a range is a mean over photon energy.", "The lowest plasmon is taken as the first energy at which ε₁ rises through zero with an ε₂ under 2, or under 5 if that zero is sharp. The strongest peak of energy loss can lie far higher. Over 8 eV ε₁ often grazes zero, so the plasmon can be many eV wide, and another zero could have counted. Its energy hasn't been tested against measurement."], "values": {"unscreened_plasma_energy_of_free_electrons_eV": 3.86, "least_unscreened_plasma_energy_over_polarisations_eV": 2.54, "polarisation_of_plasmon_and_onset": "along b", "lowest_plasmon_eV": 11.14, "interband_onset_eV": null, "reflectance_percent": {"450 nm": 59, "550 nm": 61, "633 nm": 64, "650 nm": 66}, "permittivity_at_633_nm": {"ε1": -8.0, "ε2": 9.9}, "interband_ε2": {"0.5 eV": 42, "0.75 eV": 40, "1 eV": 33, "1.25 eV": 31, "1.5 eV": 20, "2 eV": 9.5, "3 eV": 5.3, "5 eV": 4.8}, "plasmonic_quality_−ε1/ε2_at_633_nm": 0.81, "colour_CIELAB": {"L*": 82, "a*": -1, "b*": 2, "C*": 2}, "sunlight_absorbed_by_an_opaque_piece_percent": 35, "daylight_through_a_10_nm_film_percent": 38, "width_of_hyperbolic_range_eV": 0.0, "absorption_of_a_small_sphere_in_water_um2_per_um3": {"400 to 700 nm": 34, "700 to 1350 nm": 5.0}, "mean_interband_ε2_from_800_to_2500_nm": 32}, "structure": {"cell": {"a": 4.575, "b": 3.984, "c": 11.713}, "sites": [["Ca", "2a", 0, 0, 0], ["Ca", "2b", 0.5, 0, 0.2976], ["Zn", "2a", 0, 0, 0.7063], ["Al", "2b", 0.5, 0, 0.5877]], "relaxed_in": "r²SCAN", "starting_structure": "a calculated one from the Alexandria database"}, "ground_state": {"method": "r²SCAN", "program": "dft", "energy_above_hull_meV_per_atom": 43, "magnetic_order": "none"}, "notes_on_the_results": {"notes": ["The free electrons' plasma energy is 3.86 eV (3.3 along a, 5.2 along b and 2.5 along c). The plasmon is given for light polarised along b, where the crystal conducts best. That polarisation's ε₁ first rises through zero at 4.22 eV, but with an ε₂ of 3.1 that is too damped to count as a plasmon. With such a loss a zero counts only if its width is under a fifth of its energy, and this one's width is 1.64 eV. The lowest zero that is sharp, or has little loss, is the plasmon at 11.14 eV.", "Up to 8 eV, the mean ε₂ of the transitions between bands has a local peak of 5.0 at 4.6 eV. For light polarised along b, the ε₂ of the transitions between bands is already over 1 at 0.3 eV, the lowest energy that is looked at, so no onset is given. A clear window, in which it stays under 1 just above the plasmon, is looked for only where the plasmon lies under 5 eV.", "At 633 nm, by axis, ε is −5.6 + 8.4i along a, −8.8 + 7.5i along b and −9.7 + 14i along c. Depending on the polarisation, it reflects 57% along a, 69% along b and 65% along c, a contrast of 11 points by the unrounded values.", "Between 0.5 and 5 eV, a small sphere of it in water absorbs with its most prominent peak at 3.32 eV, where its cross-section for each volume is 83 μm² per μm³ and ε is −2.5 + 3.4i for the polarisation that absorbs most. The sphere's plasmon needs ε₁ near −3.5 and a small ε₂.", "From 3.94 eV to 4.76 eV, ε₁ is negative for one polarisation and positive for another, and that is the widest of several such stretches. But to count as hyperbolic it has to be larger in size than ε₂ in both, and no such range is 0.05 eV wide. Within that stretch it comes nearest at 4.18 eV, where ε is −1.2 + 4.5i along a, −0.21 + 3.0i along b and 0.96 + 3.7i along c."]}, "run_times": {"this_property": ["r²SCAN single point with independent-particle optics (4 atoms, 576 k-points, 59 bands, k·p interpolation between the k-points): 78 s on 4 vCPUs (AMD EPYC)."]}}